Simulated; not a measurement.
{"formula": "RbTi2(PO4)3", "space_group": "R-3c", "property": "relaxed structure and ground state", "method": {"name": "LDA", "program": "dft", "in_general": "The crystal is relaxed with density functional theory in a plane-wave PAW code, using LDA, the local density approximation, with spin. DFT starts from a learned potential's guess (PET-MAD or PET-OMat) where that lies near the starting structure, and from the starting structure too where the guess goes far. A few collinear magnetic orders are tried wherever a moment survives, and the relaxation keeps the starting symmetry unless such an order lowers it. All this is at 0 K, for perfectly ordered crystals, without zero-point energy, spin–orbit coupling, a Hubbard U or long-range dispersion forces.", "caveats": ["Its PAW files were made for PBE, and in tests two programs' LDA formation energies typically differed by 0.01 eV per atom, and by 0.02 in oxides."]}, "structure": {"cell": {"a": 8.285, "c": 23.363}, "sites": [["Rb", "6b", 0, 0, 0], ["Ti", "12c", 0, 0, 0.1502], ["P", "18e", 0.279, 0, 0.25], ["O", "36f", 0.0315, 0.1998, 0.8986], ["O", "36f", 0.064, 0.2108, 0.1988]], "relaxed_in": "LDA", "starting_structure": "a measured one from the Crystallography Open Database", "before_relaxation": {"space_group": "R-3c", "cell": {"a": 8.29, "c": 23.53}, "sites": [["Rb", "6b", 0, 0, 0], ["Ti", "12c", 0, 0, 0.1514], ["P", "18e", 0.2804, 0, 0.25], ["O", "36f", 0.0304, 0.2008, 0.8982], ["O", "36f", 0.0657, 0.2126, 0.1993]]}}, "values": {"volume_Å3_per_atom": 12.86, "density_g_per_cm3": 3.34, "formation_energy_eV_per_atom": -2.906, "band_gap_eV": 2.9, "least_direct_gap_eV": 2.92, "magnetic_order": "none"}, "measured": ["Measured at 295 K: a = 8.290 Å and c = 23.530 Å (Duhlev, Acta Crystallographica C, 1994; COD 2010095). The relaxed volume is 0.8% smaller. In the measured cell, the relaxed fractional coordinates put every atom within 0.03 Å of its measured place."], "notes_on_the_results": {"notes": ["Relaxed RbTi₂(PO₄)₃: space group R-3c, 36 atoms in the primitive cell, 12.86 Å³ per atom, 3.34 g/cm³", "Neighbours: Rb has 12 O (6 at 2.83 and 6 at 3.37 Å) [6 more O at 4.00 Å]. Ti has 6 O at 1.92 Å [TiO₆ octahedron, angles 87 to 97°]. P has 4 O at 1.53 Å. O1 has 1 P at 1.53 Å, 1 Ti at 1.92 Å (P–O–Ti 159°) and 1 Rb at 2.83 Å. O2 has 1 P at 1.53 Å, 1 Ti at 1.92 Å (P–O–Ti 144°) and 1 Rb at 3.37 Å. The shortest Rb–Ti distance is 3.51 Å and Rb–P 3.59 Å.", "Formation energy: −2.906 eV per atom, from bcc Rb (space group Im-3m), ω-Ti (space group P6/mmm; LDA puts this form 24 meV per atom lower than hcp Ti), black P (space group Cmce; measured enthalpies usually start from red P or else from white P, which lies higher) and O₂ molecules.", "Magnetism: no moments survive from a start with parallel spins.", "Band gap (LDA): 2.90 eV, indirect, from Γ to a point near k = (0, 0, 0.85). At their nearest, the two edges' k-points lie 0.23 Å⁻¹ apart. The least direct gap is 2.92 eV, at a point near k = (0, 0, 0.6). Here k is in the reciprocal axes of the conventional cell."]}, "run_times": {"this_calculation": ["The learned potential PET-MAD, first guess at the structure, which DFT may not use (36 atoms): 12 s on 4 vCPUs (Intel Xeon).", "LDA single point, 2 runs (36 atoms): 15 s (25 k-points, spin-polarised) and 27 s (108 k-points) on 4 vCPUs (AMD EPYC).", "LDA relaxation (36 atoms, 25 k-points, 6 steps): 7 s on 16 vCPUs (Intel Xeon).", "LDA single point with band energies (36 atoms, 25 k-points, bands at 36 k-points): 15 s on 16 vCPUs (AMD EPYC).", "LDA single point with band energies, 2 runs (36 atoms, 25 k-points): 12 s (bands at 11 k-points) and 13 s (bands at 7 k-points) on 4 vCPUs (AMD EPYC).", "Together these used 11 vCPU-minutes."]}}